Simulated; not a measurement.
{"formula": "MgCr2Sb2(PO4)4", "space_group": "P-1", "property": "magnetic ground state among collinear orders", "method": {"name": "r²SCAN+U (U = 1 eV on Cr)", "program": "dft", "known_error": "On oxides and halides with a U in our tests, it told rightly whether a magnet has a net moment or is an antiferromagnet in 158 of 184, missed measured ordered moments by 0.3 μB on average, and gave an order to 10 of 11 that really have none. Its competing phases and elements may have used any of our builds. Put on one zero, their energies agreed within 0.13 meV per atom in nine of ten, but about one magnetic run in fifty ended in another state."}, "notes": ["The moments are spins alone, and a site's is that within a sphere whose radius is about 0.4 of its atom's shortest bond.", "The values with spin–orbit coupling rest on a further run, with no atom moved and the spins started along c. All the others leave it out.", "In our tests on oxides, the gap in r²SCAN with a U missed measured ones by 0.5 eV on average, and was about as often too wide as too narrow."], "caution": "Some of these results are doubtful; see the notes after them.", "structure": {"cell": {"a": 4.815, "b": 6.451, "c": 11.058, "alpha": 83.92, "beta": 88.45, "gamma": 89.41}, "sites": [["Mg", "1a", 0, 0, 0], ["Cr", "2i", 0.1021, 0.7893, 0.3097], ["Sb", "2i", 0.4928, 0.6674, 0.7808], ["P", "2i", 0.0449, 0.2599, 0.3946], ["P", "2i", 0.4056, 0.1862, 0.8683], ["O", "2i", 0.0876, 0.2291, 0.5284], ["O", "2i", 0.1882, 0.463, 0.3314], ["O", "2i", 0.204, 0.0981, 0.3222], ["O", "2i", 0.2681, 0.738, 0.6319], ["O", "2i", 0.2663, -0.0208, 0.843], ["O", "2i", 0.2802, 0.2349, -0.0101], ["O", "2i", 0.322, 0.3544, 0.7639], ["O", "2i", 0.2727, 0.8257, 0.1344]], "relaxed_in": "r²SCAN+U (U = 1 eV on Cr)", "starting_structure": "a calculated one from the Materials Project"}, "values": {"magnetic_order": "ferromagnetic", "kind_of_order_is_decided_in_this_method": false, "net_moment_μB_per_formula_unit": 8.0, "magnetisation_T": 0.27, "site_moments_μB": {"Cr": 3.09}, "with_spin_orbit": {"sizes_of_spin_moments_μB": {"Cr": 3.08}, "net_spin_moment_μB_per_formula_unit": 8.0}, "without_it_on_the_same_k_points": {"sizes_of_spin_moments_μB": {"Cr": 3.09}, "net_spin_moment_μB_per_formula_unit": 8.0}, "list_of_orders": [{"order": "spins opposed in all of the Cr–Cr pairs at 4.82 Å, none at 5.31 Å and none at 7.19 Å", "energy_meV_per_magnetic_atom": -0.1}, {"order": "spins opposed in all of the Cr–Cr pairs at 4.82 Å, none at 5.31 Å and all at 7.19 Å", "energy_meV_per_magnetic_atom": -0.1}, {"order": "spins opposed in all of the Cr–Cr pairs at 4.82 Å, all at 5.31 Å and none at 7.19 Å", "energy_meV_per_magnetic_atom": -0.1}, {"order": "spins opposed in all of the Cr–Cr pairs at 4.82 Å, all at 5.31 Å and all at 7.19 Å", "energy_meV_per_magnetic_atom": -0.1}, {"order": "parallel spins", "energy_meV_per_magnetic_atom": 0}]}, "ground_state": {"method": "r²SCAN+U", "program": "dft", "energy_above_hull_meV_per_atom": 123}, "notes_on_the_results": {"notes": ["By their coarse meshes of k-points, the list's energies can be several meV off.", "The lowest orders that were compared lie within 1 meV per magnetic atom of each other, so in this method the crystal would order only below about 10 K, if at all, unless other pairs of spins couple more strongly.", "The magnetic order is undecided, since the lowest states are too close to rank with confidence. One of them has opposed spins and no net moment, and the values are for another.", "This is the lowest state found from 16 collinear starts. The list's distances and energies, per Cr, are from rougher runs with fewer k-points, on the structure relaxed from parallel spins. The differences below zero are too small for those runs to tell, and the lowest had no final run. In the rougher runs, an opposed order at +1.1 meV per Cr has a gap in r²SCAN+U that is 0.14 eV wider than parallel spins'. The list leaves out further states, from 0.0 up.", "The electrons with a U may settle in several states, and this is the lowest that a search found in this cell."]}}